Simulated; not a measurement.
{"film": "amorphous In₂O₃", "guest": "Zn", "charge": "+2", "method": "Plane-wave PAW DFT in our DFT code, at Γ, in fixed periodic cells with one added atom of the guest. Many starts were proposed by a learned potential, and r²SCAN found every structure here, with a cutoff of 330 eV, coarse grids and a held total spin. Energies are single points at those structures, with a free spin and the program's search for lower electronic states, in r²SCAN, r²SCAN+rVV10 and PBEsol at 570 eV, and in HSE06 and DD-PBE0 at 510 eV. (The cutoffs are smooth, and the program's warnings quote their upper ends, 10% higher.) Another method may prefer another site, spin or path than r²SCAN's. DD-PBE0 is PBE0 with 1/ε∞ of exact exchange, here 0.23. A full shell with a wide gap was tested for a magnetic state only in r²SCAN. There is no spin–orbit coupling, and no thermal or zero-point term. A cell's highest filled and lowest empty Kohn–Sham levels are given where they lie at the guest, shifted for its images, which can put them outside the gap.", "cells": "The film is modelled by 6 periodic cells, with no surface, which were chosen from 8 for a low energy and a wide gap. First the learned potential PET-MAD-S 1.6 quenched them from the melt at a median rate of about 60 K/ps, with springs to keep hot anions from pairing. r²SCAN, in an earlier build of our DFT code, then aged each by keeping whichever of over 100 local disturbances lowered it, and r²SCAN+rVV10 relaxed it to zero stress. This record uses 2 of them.", "check_against_measurements": "This film and charge haven't been checked. In the method's main check, which it missed, singly charged ions' barriers in SiO₂ and As₂Se₃ were about a quarter too low. Six looser comparisons were from 56% too low to 31% too high, and four disputed or doubtful measurements were missed by factors of 2 to 9.", "known_errors": "Cells' barriers scatter by a median 21% of their mean. A missed chain leaves a barrier too high, and a missed site too low. Searched twice as hard from another seed, 11 barriers under 2.8 eV moved by a mean of 7% (37% at worst). Higher ones are usually too high: 11 moved by a mean of 12% (39% at worst), mostly downwards. The RPA, at r²SCAN's structures, differed from 113 full shells' barriers by a mean of 4%, and VASP's r²SCAN from 14 barriers by 1%. In cells four times as large, 9 barriers at charge +1 moved by a mean of 1.4%, and 3 other saddles weren't found again. Real films have rarer and deeper traps, and other defects, than a few small cells do.", "film_alone": {"atoms_in_a_cell": {"In": 42, "O": 63}, "density_g_per_cm3": 7.13, "r²SCAN_permittivity_at_Γ_as_a_median_of_three_cells": {"static": 15.25, "optical": 4.4}, "gap_at_Γ_eV": {"r²SCAN": 1.14, "r²SCAN+rVV10": 1.1, "PBEsol": 0.56, "HSE06": 2.1, "DD-PBE0": 2.64}}, "definitions": "A cell's barrier is the highest top on the lowest chain of hops found that takes the guest from its lowest site to a site at least 10 Å away, and counts from the lowest site. The search, in r²SCAN, pulled the guest from the low sites in many directions, ran elastic bands between some of them, converged the saddles that mattered, and relaxed to both sides of each. The other methods were run only at the first site and r²SCAN's one or two highest tops, so they can miss their own highest. It's that atom's own barrier, with no field and no other defect. The charge is the whole cell's, and the barrier has no correction for its images. The film's strain energy is that of its atoms as they stand, with the guest taken away, over the untouched film. Its lasting change compares the last site with the first, each emptied and relaxed. Two of the film's atoms count as bonded up to 0.33 Å over their covalent radii's sum, unless both are Si, Ge, B or P and they share two or more N, O or C neighbours. A bond is listed as broken or made only if their distance also changes by over 0.5 Å, and a metal's contacts with metals, Si or Ge aren't listed.", "this_charge's_mean_energy_over_the_stablest_at_mid-gap_eV": {"r²SCAN": 0.0, "HSE06": 0.0}, "mean_barrier_eV": {"r²SCAN": 1.96, "r²SCAN+rVV10": 1.97, "PBEsol": 1.87, "HSE06": 1.92, "DD-PBE0": 1.93}, "methods_spread_percent_of_r²SCAN's": 5, "methods_agree_on_the_cells'_order": true, "rates": {"about": "log₁₀ of the rate a second of such a move, from each method's mean barrier, with an assumed prefactor of 10¹³ a second, no field, and the film and the charge unchanged. An error of 0.2 eV is 1.5 powers of ten at 400 °C.", "100 °C": {"r²SCAN": -13.5, "r²SCAN+rVV10": -13.6, "PBEsol": -12.3, "HSE06": -12.9, "DD-PBE0": -13.1, "r²SCAN's_slowest_and_fastest_cells": [-20.0, -7.0]}, "400 °C": {"r²SCAN": -1.7, "r²SCAN+rVV10": -1.7, "PBEsol": -1.0, "HSE06": -1.4, "DD-PBE0": -1.4, "r²SCAN's_slowest_and_fastest_cells": [-5.3, 1.9]}}, "by_cell": {"cell 1": {"search": "251 pulls and 9 bands met 128 sites and 33 converged saddles, in 9,451 force calls, of which the last 3,823 gained little or nothing.", "barrier_eV": {"r²SCAN": 1.48, "r²SCAN+rVV10": 1.5, "PBEsol": 1.38, "HSE06": 1.37, "DD-PBE0": 1.38}, "r²SCAN": {"lowest_site": {"film's_bonds_changed": {"broken": {"In–O": 2}, "made": {"In–O": 2}}, "neighbours_Å": "O 1.93, O 1.94, O 2.00, O 2.03, In 2.64", "guest's_Bader_charge_e": 1.24, "cell's_moment_μB": 0, "film's_strain_energy_eV": 2.56, "atoms_within_3.6_Å_of_the_guest_xyz": "O 1.82 -0.63 -0.11; O -0.92 0.23 1.70; O -0.44 0.97 -1.69; O -1.08 -1.58 -0.69; In -2.40 0.12 -1.09; In 2.27 1.49 0.53; In 0.55 -2.72 0.23; O 0.54 2.73 0.67; O 1.85 0.37 2.53; O -2.55 1.84 0.40; In -1.17 2.47 1.79; In 0.14 -0.71 3.33; O -0.14 -2.65 2.21; In 0.44 3.01 -1.64; In -0.02 -0.04 -3.54; O 2.39 2.14 -1.57"}, "highest_top": {"distance_from_the_lowest_site_Å": 6.8, "film's_bonds_changed_since_then": {"broken": {"In–O": 11}, "made": {"In–O": 5}}, "neighbours_Å": "O 1.88, O 1.91, O 1.98, O 2.20", "guest's_Bader_charge_e": 1.25, "cell's_moment_μB": 0, "film's_strain_energy_eV": 3.98, "atoms_within_3.6_Å_of_the_guest_xyz": "O -1.01 0.60 1.46; O 0.96 -0.13 -1.65; O 1.01 -1.52 0.75; O -1.71 -1.14 -0.80; O 0.62 2.37 -0.38; In -0.96 0.17 -2.41; In 0.30 -0.84 2.64; In 2.50 -1.34 -0.72; In -1.32 2.58 0.58; O -2.39 1.55 -1.06; In 1.85 2.24 1.33; In -3.21 -0.15 0.30; O 3.16 0.89 0.27; In -0.10 -3.28 0.44; O 1.76 0.73 2.77; O -0.88 -2.60 2.31"}, "hops": [{"top_eV": 1.33, "neighbours_at_the_top_Å": "O 1.84, O 1.91, O 1.91, In 3.14", "next_site_eV": 1.16, "neighbours_there_Å": "O 1.91, O 1.96, O 1.98, O 2.04", "guest_moves_Å": 4.7, "film's_largest_move_Å": 1.0, "lesser_sites_passed": 3}, {"top_eV": 1.42, "neighbours_at_the_top_Å": "O 1.94, O 1.97, O 1.97, O 2.21", "next_site_eV": 0.58, "neighbours_there_Å": "O 2.01, O 2.02, O 2.02, O 2.03, O 2.26", "guest_moves_Å": 1.4, "film's_largest_move_Å": 1.6, "lesser_sites_passed": 1}, {"top_eV": 1.39, "neighbours_at_the_top_Å": "O 1.82, O 1.89, O 2.02", "next_site_eV": 0.9, "neighbours_there_Å": "O 1.88, O 1.91, O 1.93, O 2.04, In 2.61", "guest_moves_Å": 3.1, "film's_largest_move_Å": 0.9, "lesser_sites_passed": 1}, {"top_eV": 1.48, "neighbours_at_the_top_Å": "O 1.88, O 1.91, O 1.98, O 2.20", "next_site_eV": 0.31, "neighbours_there_Å": "O 1.87, O 1.87, O 1.97, O 2.09, In 2.62", "guest_moves_Å": 2.5, "film's_largest_move_Å": 1.5, "lesser_sites_passed": 1}, {"top_eV": 0.77, "neighbours_at_the_top_Å": "O 1.92, O 1.94, O 2.06, O 2.40, In 2.68", "next_site_eV": 0.42, "neighbours_there_Å": "O 1.95, O 1.97, O 2.03, O 2.08", "guest_moves_Å": 2.2, "film's_largest_move_Å": 1.3, "lesser_sites_passed": 1}, {"top_eV": 1.33, "neighbours_at_the_top_Å": "O 1.96, O 1.99, O 2.01, O 2.10, In 2.58", "next_site_eV": 0.77, "neighbours_there_Å": "O 1.87, O 1.87, O 2.02, O 2.34, In 2.70", "guest_moves_Å": 4.1, "film's_largest_move_Å": 1.7, "lesser_sites_passed": 2}], "film's_bonds_changed_at_the_end": {"broken": {"In–O": 5}, "made": {"In–O": 3}}, "lasting_change_in_the_film_eV": 0.0}}, "cell 2": {"search": "5 paths that a learned potential proposed, 209 pulls and 12 bands met 99 sites and 21 converged saddles, in 7,963 force calls, of which the last 4,252 gained little or nothing.", "barrier_eV": {"r²SCAN": 2.44, "r²SCAN+rVV10": 2.43, "PBEsol": 2.36, "HSE06": 2.48, "DD-PBE0": 2.48}, "r²SCAN": {"lowest_site": {"film's_bonds_changed": {"broken": {"In–O": 2}, "made": {"In–O": 1}}, "neighbours_Å": "O 1.96, O 1.96, O 1.97, O 1.99", "guest's_Bader_charge_e": 1.27, "cell's_moment_μB": 0, "film's_strain_energy_eV": 2.5, "atoms_within_3.6_Å_of_the_guest_xyz": "O -1.42 0.98 0.92; O 0.01 -0.86 -1.77; O 1.59 1.07 0.43; O -0.01 -1.67 1.08; In -2.09 -0.90 1.69; O -0.55 2.19 -2.02; In 1.19 2.65 -0.92; O 2.63 -1.65 0.20; O -2.69 -1.54 -0.32; In 1.83 -1.42 2.14; In -2.28 2.16 -0.65; In 1.38 -2.78 -0.94; In 3.17 -0.03 -1.01; In -2.05 -1.18 -2.34; In 0.27 0.67 -3.31; O 2.17 1.38 -2.32"}, "highest_top": {"distance_from_the_lowest_site_Å": 2.4, "film's_bonds_changed_since_then": {"broken": {"In–O": 6}, "made": {"In–O": 6}}, "neighbours_Å": "O 1.91, O 1.92, O 2.24, O 2.32, O 2.32", "guest's_Bader_charge_e": 1.29, "cell's_moment_μB": 0, "film's_strain_energy_eV": 3.66, "atoms_within_3.6_Å_of_the_guest_xyz": "O -1.07 1.00 -1.22; O 0.84 -0.03 1.73; O 0.58 -1.66 -1.40; O 1.80 0.82 -1.23; O -1.74 0.18 1.53; In -0.55 -0.37 -2.68; O -1.19 -2.49 0.68; In 2.55 -1.31 -0.40; In -0.58 1.64 2.46; In -0.05 -1.90 2.34; In -2.87 1.25 0.03; O 1.01 2.79 1.43; In 2.66 2.01 0.27; O 1.68 -2.72 0.97; O -1.75 2.88 0.99"}, "hops": [{"top_eV": 2.44, "neighbours_at_the_top_Å": "O 1.91, O 1.92, O 2.24, O 2.32, O 2.32", "next_site_eV": 0.5, "neighbours_there_Å": "O 1.86, O 1.90, O 1.99, O 2.10", "guest_moves_Å": 3.9, "film's_largest_move_Å": 2.2, "lesser_sites_passed": 7}, {"top_eV": 1.55, "neighbours_at_the_top_Å": "O 1.88, O 1.95, O 1.96, O 2.09", "next_site_eV": 1.06, "neighbours_there_Å": "O 1.87, O 1.95, O 1.98, O 2.04", "guest_moves_Å": 1.6, "film's_largest_move_Å": 1.7}, {"top_eV": 1.74, "top_is": "the highest point of a pull or a band, as no saddle converged", "neighbours_at_the_top_Å": "O 1.80, O 1.90, O 2.01, O 2.36", "next_site_eV": 1.08, "neighbours_there_Å": "O 1.90, O 1.94, O 2.02, O 2.08", "guest_moves_Å": 1.8, "film's_largest_move_Å": 1.7, "lesser_sites_passed": 1}, {"top_eV": 2.18, "neighbours_at_the_top_Å": "O 1.96, O 1.96, O 2.02, O 2.11, O 2.47, In 2.60", "next_site_eV": 0.3, "neighbours_there_Å": "O 1.94, O 1.97, O 2.09, O 2.25, O 2.27, O 2.48", "guest_moves_Å": 3.3, "film's_largest_move_Å": 2.0, "lesser_sites_passed": 4}, {"top_eV": 1.99, "neighbours_at_the_top_Å": "O 1.81, O 1.86, O 1.97", "next_site_eV": 0.5, "neighbours_there_Å": "O 1.85, O 1.95, O 2.03, O 2.04", "guest_moves_Å": 3.8, "film's_largest_move_Å": 2.5, "lesser_sites_passed": 1}], "film's_bonds_changed_at_the_end": {"broken": {"In–O": 8}, "made": {"In–O": 8}}, "lasting_change_in_the_film_eV": 0.56}}}, "doubts": ["Some of these results are doubtful; see the notes after them."], "notes_on_the_results": {"doubts": ["In cell 2 the guest leaves the film damaged, so a lower way probably exists, which may be a collective one."]}, "run_times": ["further relaxations at one charge, in r²SCAN at the searches' cutoff, in our DFT code, 2 runs (106 atoms): 1,014 to 1,073 s each on 8 vCPUs (AMD EPYC).", "a stretch of the search for hops, in r²SCAN at the searches' cutoff, in our DFT code, 5 runs (106 atoms): 3,169 to 7,592 s each on 16 vCPUs (AMD EPYC, Intel Xeon, Intel Xeon Platinum 8488C).", "single points in r²SCAN, with the search for lower states, in our DFT code, 8 runs (105 to 106 atoms): 52 to 790 s each on 8 vCPUs (Intel Xeon).", "single points in r²SCAN, then r²SCAN+rVV10, then PBEsol, with the search for lower states, in our DFT code, 5 runs (106 atoms): 123 to 530 s each on 8 vCPUs (AMD EPYC, Intel Xeon).", "single points in HSE06, then DD-PBE0, with the search for lower states, in our DFT code, 5 runs (106 atoms): 26 to 42 s each on one H100.", "relaxations of the film with the guest taken out, in r²SCAN at the searches' cutoff, in our DFT code, 2 runs (105 atoms): 702 to 816 s each on 4 vCPUs (Intel Xeon).", "searches for saddles and their ends with a learned potential, and not DFT, 2 runs (106 atoms): 368 to 446 s each on one shared H100.", "saddles from proposed paths, in r²SCAN at the searches' cutoff, in our DFT code (106 atoms): 3,544 s on 8 vCPUs (Intel Xeon).", "bands that could complete a lower chain, in r²SCAN at the searches' cutoff, in our DFT code (106 atoms): 39 s on one H100."]}